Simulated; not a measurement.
{"fragment": "CH", "formula": "CH", "face": "C49-TiSi₂(021)", "about": "Part of a network of reactions for the thermal atomic layer deposition of TiSi2 on itself. The slab was cut from the crystal at rev-vdW-DF2's lattice (a = 3.537, b = 13.585, c = 3.572 Å), and is 8.6 Å thick, with its lowest 56% of atoms held and Si outermost. In rev-vdW-DF2 it had the lowest surface energy, by only 0.1%, of 34 endings of 9 low-index faces that aren't polar, each in its smallest cell, at chemical potentials midway between those of the film's equilibria with its two neighbouring solids. In rev-vdW-DF2's tests of this slab with Cl, CO and an adatom, a finer k-mesh than the energies' moved an energy of adsorption by up to 0.010 eV (0.7%), a wider cell (where the site was the same) by 0.01 eV (0.8%), and more held layers by 0.04 eV (3.3%), where the percentages are of those energies' mean size. By rev-vdW-DF2's static energies this ending would take up more Si even at the film's Si-poor limit, so a lone fragment here binds to a face that would probably be partly covered. The solid TiSi2 of a cycle's reactions is the usual form, against which this one's static energy is -0.015 eV an atom in rev-vdW-DF2. The film is taken to be this form of the crystal, though it may grow in another, or be amorphous.", "method": "Plane-wave PAW DFT. rev-vdW-DF2 made the structures and vibrations, from starts that learned potentials proposed, and r²SCAN+rVV10, optB88-vdW and RPBE are single points on those structures. optB88-vdW is close kin to rev-vdW-DF2, so their agreement shows little, and RPBE has no dispersion, so it binds large fragments too weakly. A star marks what is adsorbed. Each fragment is alone in its cell on a clean face, where a film that grows is crowded and rough. Energies are electronic, with no zero-point energy unless they say so. The slab is Ti30Si60, with its lowest 50 atoms held, in a cell of 1.36 nm² by 22.5 Å, with a dipole correction. Its k-mesh is 2×2 shifted for structures and 3×3 for energies, which are extrapolated from a Gaussian smearing of 0.2 eV. Each energy had a search for lower electronic states. rev-vdW-DF2's also tested for a magnet, and the other methods have spin only where it found one. Free molecules and solids were relaxed in rev-vdW-DF2 too, in cells and meshes of their own, and each method has one cutoff for them and the slab. Atoms count as bonded within 1.22 times the sum of their covalent radii plus 0.1 Å, and hollows of different stacking aren't told apart. Wavenumbers are with the slab held still, so by the reduced mass the stretch of a bond to one of its atoms is too low, by up to about half where that atom is much the lighter.", "search": "The learned potential PET-MAD relaxed 32 starts, which were made by docking it at random sites. It then tried 16 changes to the lowest. Another learned potential relaxed 48 more starts. DFT relaxed 2 of the proposed structures.", "known_errors": ["Against 9 binding energies of H, O and small molecules on Ru, Rh and Ir, derived from measurements, the mean absolute error was 0.33 eV (29% of the mean size) in rev-vdW-DF2, 0.49 (43%) in r²SCAN+rVV10, 0.33 (29%) in optB88-vdW and 0.29 (25%) in RPBE. In rev-vdW-DF2, all of them were too strong. RPBE's error is mostly that of NH₃ and two alkanes, which it binds too weakly or not at all. In rev-vdW-DF2, 7 differences between them of over 0.2 eV (0.61 on average) were 25% off, and 100% had the right sign. So rev-vdW-DF2 missed our pass mark (0.2 eV and 25%, with differences under 50% off and 85% right in sign). Trends between faces are barely tested. No measured case had a halogen, a precursor or a large ligand, or was on Mo or a compound.", "A random 75 early fragments were searched again, about three times as hard and from another seed. In rev-vdW-DF2 that found a state over 0.1 eV lower (3% of a mean formation energy) in 6 of them, by at most 0.8 eV. The larger ones among them had had about 50 to 65 starts on PET-MAD, where later ones have 112."], "formation_energy_eV": {"reaction": "CH4(g) → CH* + 1.5 H2(g)", "rev-vdW-DF2": 0.67, "r²SCAN+rVV10": 0.67, "optB88-vdW": 0.67, "RPBE": 1.05, "range": "0.38 eV, 50% of their mean size (0.00 eV without RPBE)", "signs": "agree"}, "in_rev-vdW-DF2": {"bonded": "C to 2 Si and 2 Ti", "bonds_to_the_slab_Å": {"C1–Si(s)": [1.84, 1.88], "C1–Ti(s)": [2.41, 2.41]}, "own_bonds_Å": {"C1–H2": 1.1}, "bader_charge_e": -1.81, "bader_charges_e": {"C1": -1.88, "H2": 0.07}, "work_function_eV": {"clean": 4.95, "with_it": 4.78}, "d_band_centre_of_the_bonded_atoms_when_clean_eV": 1.01, "largest_move_of_a_slab_atom_Å": 0.09, "wavenumbers_cm-1": "201 422 650 721 908 2949", "poses_and_their_eV_above_it_on_the_structures_mesh": [["C to 2 Si and 2 Ti", 0.0], ["C to 2 Si and 2 Ti", 0.16]], "structure_Å": "C1 0.00 0.00 0.37; H2 0.07 0.08 1.47; Ti(s) -1.49 0.97 -1.26; Ti(s) 1.17 -1.34 -1.26; Si(s) 1.12 1.29 -0.33; Si(s) -1.21 -1.40 0.05"}, "run_times": ["a search for a fragment's poses with the learned potential PET-MAD (92 atoms): 155 s on 16 vCPUs (Intel Xeon).", "relaxations with a learned potential, and not DFT (92 atoms): 3 s on one shared H100.", "rev-vdW-DF2 relaxation of a slab, 3 runs (90 to 92 atoms): 52 to 63 s each on 16 vCPUs (AMD EPYC, Intel Xeon).", "rev-vdW-DF2 single point on a slab, with a search for lower electronic states, 3 runs (90 to 92 atoms): 19 to 509 s each on 16 vCPUs (AMD EPYC).", "r²SCAN+rVV10 single point on a slab, with a search for lower electronic states, 2 runs (90 to 92 atoms): 239 to 312 s each on 16 vCPUs (Intel Xeon).", "optB88-vdW single point on a slab, with a search for lower electronic states, 2 runs (90 to 92 atoms): 39 to 46 s each on 16 vCPUs (AMD EPYC).", "RPBE single point on a slab, with a search for lower electronic states, 2 runs (90 to 92 atoms): 54 to 59 s each on 16 vCPUs (Intel Xeon).", "rev-vdW-DF2 force constants of an adsorbate by finite differences in the DFT code (92 atoms): 289 s on 16 vCPUs (Intel Xeon)."]}